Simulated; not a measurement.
{"formula": "BP", "crystal": "BP", "space_group": "F-43m", "property": "how much a point defect lowers the lattice thermal conductivity", "of": {"defect": "C on B's site", "site": "4a (0, 0, 0)", "charge": 1, "unpaired_electrons": 0, "guest's_distance_from_that_site_in_r²SCAN_Å": 0.0, "masses_amu": {"C": 12.0, "B": 10.8}, "1e20_per_cm3_as_percent_of_the_atoms": 0.12}, "series": ["Defects on B's site in BP, at a charge of +1, as scatterers of heat", "C on B's site in BP, at each charge, as a scatterer of heat", "C on B's site in different crystals, at a charge of +1, as a scatterer of heat"], "method": {"programs": "VASP 6.6.1 for the forces, phono3py 4.13 for three-phonon scattering and the Boltzmann equation, FourPhonon 1.3 for four-phonon scattering, and our own scripts for the sum over the three lowest branches, isotope scattering (by Tamura's formula), relaxations, force constants and T-matrix", "steps": ["The defect's spin and starting structure were taken from a separate search of ours in VASP, among several structures.", "It was relaxed in r²SCAN in supercells of 64 and 216 sites, and from r²SCAN's structure in HSE06 and in PBEsol in 64, each at that method's own lattice constants, in a uniform background charge. Since one k-point can distort a defect in the small supercell, r²SCAN relaxed it there with 4 symmetric ones, and the force that one alone then leaves was taken out of the other two methods' relaxations. Its distances and stretching constants are given for the large supercell in r²SCAN, and for the small one in the other two.", "In each of those, force constants were calculated for the guest and its first neighbours, and for any far-moved or spin-bearing atoms and their neighbours, by moves of ±0.02 Å, with symmetry used for equivalent atoms. In r²SCAN's small supercell that was done for the nearest 17 atoms, out to about the second neighbours, and every method takes the outer ones' part from there. HSE06 and PBEsol take the change from the small supercell to the large one from r²SCAN. Further out, to about 9 Å, the change in the force constants comes from the defect's strain and the pure crystal's third-order constants.", "Each phonon's rate of scattering is the T-matrix's, which holds to all orders for one defect in an endless crystal (after Mingo and others, 2010). It's averaged over the defect's orientations, multiplied by the concentration, and added to the phonon's other rates. A rate that is given for a frequency is a weighted mean over the phonons within about 12% of it, each scaled to it as the fourth power (or within about 20% and as the square, for the pure crystal's). So near a sharp resonance it can be far from the rate at that very frequency. Mass and bonds interfere, so their separate parts don't add up to the whole. A resonance here is a frequency at which one scattering channel's phase shift rises through an odd multiple of π/2, where that channel scatters as strongly as it can. It may be sharp or very broad, and is counted only if the shift goes on by at least 0.1π before it falls back. The shifts are found with the crystal's spectrum smoothed over about 0.2% of its highest frequency, so a resonance that needs a sharper feature of that spectrum, such as a flat band's edge, isn't counted. In 200 tests on coarser grids of frequencies and wavevectors, 96% gave the same result within 3%. In the others the lowest resonance moved by up to 60%, or was found on only one grid.", "The pure crystal was relaxed in each method, at 0 K and with no thermal expansion. HSE06's was relaxed in r²SCAN with the hybrid's change in the forces and stress added, as found in a supercell of 64 atoms.", "Its harmonic force constants come from moving each atom by ±0.02 Å, in r²SCAN in a supercell of 216 atoms. HSE06's and PBEsol's are those, plus the method's own difference from r²SCAN in 64 atoms. Each supercell has one k-point, away from Γ, and a cutoff of 420 eV. The dipoles' long-range part has VASP's Born charges in PBEsol, and the electronic permittivity in r²SCAN from our DFT code.", "Its third- and fourth-order constants were fitted to the forces in small, randomly shaken supercells, in r²SCAN and in PBEsol. HSE06 has no fit of its own. It takes r²SCAN's, with the third order multiplied by 1.04, the ratio of the two methods' cubic forces in one shaken supercell.", "The conductivity is the lattice's alone, with three-phonon, four-phonon and natural isotope scattering, and is a mean over directions unless one is named. Relaxation times were summed over a mesh of 29,791 wavevectors, except in the three lowest branches, which our own script summed over 6,000 distinct ones that crowd towards Γ. There the three- and four-phonon rates are interpolated, with the three-phonon ones near Γ calculated on meshes two and four times as fine. For longer waves than were calculated, both are taken to fall as the square of the frequency. What the full solution of the Boltzmann equation adds to the relaxation times' result was taken from a mesh of 9,261 wavevectors, and the tunnelling between branches was added."], "known_error": "This method missed our pass mark against measurements at 300 K. For 11 impurities that give few free carriers, r²SCAN's added thermal resistivity is typically off by a factor of 1.6, either way, where the mark was 1.5. The worst three are off by 2.5 to 3, and the conductivity itself typically by 22%. Of 21 pairs of their samples that differ clearly, 15 are in the right order. A twelfth impurity gave no result. It's much worse for dopants that give free carriers. For five in Si, 3C-SiC and GaN, the measured added resistivity is typically four times r²SCAN's, and can be far more, probably because the carriers' own scattering is left out. So these values aren't those of a crystal with that many free carriers. The change in the force constants is cut off beyond the nearest atoms, in every method alike. Against r²SCAN's own forces for a frozen sound wave, on ten dopants, that put the bonds' part of the scattering off by about 10% in the middle of the acoustic band, and by a typical factor of 1.5 (2.7 at worst) at the lowest frequencies tested, either way. Against published calculations of 12 defects, r²SCAN's added resistivity is within 40% for nine. For three shallow dopants it's about two to four times smaller than theirs, which we haven't explained."}, "results": {"r²SCAN": {"mean_conductivity_at_300_K_without_free_carriers_W_per_m_K": {"pure": 452, "1e17 per cm³": 452, "1e18 per cm³": 451, "1e19 per cm³": 449, "1e20 per cm³": 427, "1e21 per cm³": 316}, "defects_per_cm3_that_lower_it_by": {"a tenth": 2e+20, "half": "over 1e21"}, "with_1e20_defects_per_cm3": {"fall_at_300_K_percent": 5.4, "added_thermal_resistivity_at_300_K_m_K_per_kW": 0.13, "conductivity_at_300_K_with_part_of_the_scattering_W_per_m_K": {"the change of mass alone": 451, "the change of the bonds alone": 427}, "other_conductivities_W_per_m_K": {"at 200 K": {"pure": 903, "with_defects": 819}, "at 400 K": {"pure": 297, "with_defects": 286}, "at 600 K": {"pure": 177, "with_defects": 173}, "with boundaries that limit free paths to 20 nm, at 300 K": {"pure": 34.1, "with_defects": 33.6}, "with boundaries that limit free paths to 100 nm, at 300 K": {"pure": 105, "with_defects": 101}, "with boundaries that limit free paths to 1000 nm, at 300 K": {"pure": 272, "with_defects": 256}}, "below_which_half_of_the_heat_is_carried_by_relaxation_times_at_300_K": {"frequency_THz": {"pure": 5.7}, "free_path_nm": {"pure": 540}}, "mean_scattering_rates_of_phonons_at_300_K_per_ns": {"1.5 THz": {"by_the_defects": 0.001, "by_their_mass_alone": 5.1e-05, "by_their_bonds_alone": 0.00098, "in_the_pure_crystal": 2.3}, "2 THz": {"by_the_defects": 0.0035, "by_their_mass_alone": 0.00016, "by_their_bonds_alone": 0.0033, "in_the_pure_crystal": 4.8}, "3 THz": {"by_the_defects": 0.02, "by_their_mass_alone": 0.00088, "by_their_bonds_alone": 0.02, "in_the_pure_crystal": 7.2}, "4 THz": {"by_the_defects": 0.078, "by_their_mass_alone": 0.003, "by_their_bonds_alone": 0.075, "in_the_pure_crystal": 6.8}, "6 THz": {"by_the_defects": 0.64, "by_their_mass_alone": 0.022, "by_their_bonds_alone": 0.64, "in_the_pure_crystal": 15}, "8 THz": {"by_the_defects": 3.9, "by_their_mass_alone": 0.097, "by_their_bonds_alone": 4.1, "in_the_pure_crystal": 36}}}, "lowest_resonance": "none up to 12 THz, below which over 90% of the pure crystal's heat is carried", "the_guest's_neighbours": [{"to": "4 P", "distance_Å": 1.93, "stretching_constant_eV_per_Å2": 6.4}], "B's_neighbours_in_the_pure_crystal": [{"to": "4 P", "distance_Å": 1.96, "stretching_constant_eV_per_Å2": 9.3}], "principal_stiffnesses_against_moving_that_atom_alone_eV_per_Å2": {"C": [19.1, 19.1, 19.1], "B in the pure crystal": [19.9, 19.9, 19.9]}}, "HSE06": {"mean_conductivity_at_300_K_without_free_carriers_W_per_m_K": {"pure": 513, "1e17 per cm³": 513, "1e18 per cm³": 513, "1e19 per cm³": 509, "1e20 per cm³": 479, "1e21 per cm³": 338}, "defects_per_cm3_that_lower_it_by": {"a tenth": 1.6e+20, "half": "over 1e21"}, "with_1e20_defects_per_cm3": {"fall_at_300_K_percent": 6.7, "added_thermal_resistivity_at_300_K_m_K_per_kW": 0.14, "conductivity_at_300_K_with_part_of_the_scattering_W_per_m_K": {"the change of mass alone": 512, "the change of the bonds alone": 478}, "other_conductivities_W_per_m_K": {"at 200 K": {"pure": 1010, "with_defects": 901}, "at 400 K": {"pure": 339, "with_defects": 323}, "at 600 K": {"pure": 202, "with_defects": 196}, "with boundaries that limit free paths to 20 nm, at 300 K": {"pure": 35.3, "with_defects": 34.7}, "with boundaries that limit free paths to 100 nm, at 300 K": {"pure": 112, "with_defects": 108}, "with boundaries that limit free paths to 1000 nm, at 300 K": {"pure": 305, "with_defects": 283}}, "below_which_half_of_the_heat_is_carried_by_relaxation_times_at_300_K": {"frequency_THz": {"pure": 5.9}, "free_path_nm": {"pure": 550}}, "mean_scattering_rates_of_phonons_at_300_K_per_ns": {"1.5 THz": {"by_the_defects": 0.0011, "by_their_mass_alone": 5e-05, "by_their_bonds_alone": 0.0011, "in_the_pure_crystal": 2.2}, "2 THz": {"by_the_defects": 0.0038, "by_their_mass_alone": 0.00016, "by_their_bonds_alone": 0.0037, "in_the_pure_crystal": 4.2}, "3 THz": {"by_the_defects": 0.022, "by_their_mass_alone": 0.00086, "by_their_bonds_alone": 0.022, "in_the_pure_crystal": 6.2}, "4 THz": {"by_the_defects": 0.084, "by_their_mass_alone": 0.0029, "by_their_bonds_alone": 0.082, "in_the_pure_crystal": 6.6}, "6 THz": {"by_the_defects": 0.72, "by_their_mass_alone": 0.022, "by_their_bonds_alone": 0.73, "in_the_pure_crystal": 12}, "8 THz": {"by_the_defects": 4.4, "by_their_mass_alone": 0.096, "by_their_bonds_alone": 4.6, "in_the_pure_crystal": 32}}}, "lowest_resonance": "none up to 12 THz, below which over 90% of the pure crystal's heat is carried", "the_guest's_neighbours": [{"to": "4 P", "distance_Å": 1.92, "stretching_constant_eV_per_Å2": 7.6}], "B's_neighbours_in_the_pure_crystal": [{"to": "4 P", "distance_Å": 1.96, "stretching_constant_eV_per_Å2": 10.1}], "principal_stiffnesses_against_moving_that_atom_alone_eV_per_Å2": {"C": [20.9, 20.9, 20.9], "B in the pure crystal": [21.0, 21.0, 21.0]}}, "PBEsol": {"mean_conductivity_at_300_K_without_free_carriers_W_per_m_K": {"pure": 475, "1e17 per cm³": 475, "1e18 per cm³": 475, "1e19 per cm³": 472, "1e20 per cm³": 447, "1e21 per cm³": 323}, "defects_per_cm3_that_lower_it_by": {"a tenth": 1.8e+20, "half": "over 1e21"}, "with_1e20_defects_per_cm3": {"fall_at_300_K_percent": 6.0, "added_thermal_resistivity_at_300_K_m_K_per_kW": 0.13, "conductivity_at_300_K_with_part_of_the_scattering_W_per_m_K": {"the change of mass alone": 474, "the change of the bonds alone": 446}, "other_conductivities_W_per_m_K": {"at 200 K": {"pure": 938, "with_defects": 844}, "at 400 K": {"pure": 314, "with_defects": 301}, "at 600 K": {"pure": 187, "with_defects": 182}, "with boundaries that limit free paths to 20 nm, at 300 K": {"pure": 33.5, "with_defects": 32.9}, "with boundaries that limit free paths to 100 nm, at 300 K": {"pure": 104, "with_defects": 100}, "with boundaries that limit free paths to 1000 nm, at 300 K": {"pure": 280, "with_defects": 262}}, "below_which_half_of_the_heat_is_carried_by_relaxation_times_at_300_K": {"frequency_THz": {"pure": 5.5}, "free_path_nm": {"pure": 600}}, "mean_scattering_rates_of_phonons_at_300_K_per_ns": {"1.5 THz": {"by_the_defects": 0.0013, "by_their_mass_alone": 5.7e-05, "by_their_bonds_alone": 0.0012, "in_the_pure_crystal": 2.5}, "2 THz": {"by_the_defects": 0.0043, "by_their_mass_alone": 0.00018, "by_their_bonds_alone": 0.0041, "in_the_pure_crystal": 4.5}, "3 THz": {"by_the_defects": 0.025, "by_their_mass_alone": 0.00098, "by_their_bonds_alone": 0.024, "in_the_pure_crystal": 5.9}, "4 THz": {"by_the_defects": 0.095, "by_their_mass_alone": 0.0034, "by_their_bonds_alone": 0.094, "in_the_pure_crystal": 6.4}, "6 THz": {"by_the_defects": 0.99, "by_their_mass_alone": 0.029, "by_their_bonds_alone": 1.0, "in_the_pure_crystal": 13}, "8 THz": {"by_the_defects": 4.9, "by_their_mass_alone": 0.1, "by_their_bonds_alone": 5.2, "in_the_pure_crystal": 41}}}, "lowest_resonance": "none up to 12 THz, below which over 90% of the pure crystal's heat is carried", "the_guest's_neighbours": [{"to": "4 P", "distance_Å": 1.92, "stretching_constant_eV_per_Å2": 6.8}], "B's_neighbours_in_the_pure_crystal": [{"to": "4 P", "distance_Å": 1.96, "stretching_constant_eV_per_Å2": 9.5}], "principal_stiffnesses_against_moving_that_atom_alone_eV_per_Å2": {"C": [18.8, 18.8, 18.8], "B in the pure crystal": [19.6, 19.6, 19.6]}}}, "agreement": "At 300 K, 1e20 of these defects per cm³ lower the mean conductivity by 5.4% in r²SCAN, 6.7% in HSE06 and 6% in PBEsol. So the methods agree closely on the added resistivity, whose largest value is 1.11 times the smallest. Beside that of the B that it replaces, the guest's mean stiffness is 4% lower in r²SCAN, the same in HSE06 and 4% lower in PBEsol. In every method the change of the bonds alone scatters more than that of mass. None of them has a resonance in the range that was searched.", "structure": {"host": {"cell_in_Å": {"r²SCAN": {"a": 4.532}, "HSE06": {"a": 4.516}, "PBEsol": {"a": 4.521}}, "sites_in_r²SCAN": [["B", "4a", 0.0, 0.0, 0.0], ["P", "4c", 0.25, 0.25, 0.25]], "starting_structure": "a measured one from the Crystallography Open Database"}, "the_guest's_place_in_r²SCAN_as_fractions_of_the_cell": [0.0, 0.0, 0.0], "nearby_atoms_in_r²SCAN_in_Å_from_the_guest_with_x_along_a_and_y_in_the_plane_of_a_and_b": [["C", 0.0, 0.0, 0.0], ["P", 1.11, 1.11, 1.11], ["P", -1.11, -1.11, 1.11], ["P", -1.11, 1.11, -1.11], ["P", 1.11, -1.11, -1.11], ["B", 2.25, 2.25, -0.01], ["B", -2.25, -2.25, -0.01], ["B", -2.25, -0.01, -2.25], ["B", 0.01, 2.25, -2.25], ["B", 2.25, -0.01, 2.25], ["B", 0.01, -2.25, 2.25], ["B", 2.25, -2.25, 0.01], ["B", -0.01, -2.25, -2.25], ["B", 2.25, 0.01, -2.25], ["B", -2.25, 2.25, 0.01], ["B", -2.25, 0.01, 2.25], ["B", -0.01, 2.25, 2.25]]}, "notes": {"on all the methods": ["These values are for this defect alone, spread at random, with no clusters or precipitates. The higher concentrations may be far more than the crystal can dissolve.", "A charged defect comes with free carriers or with other defects that balance its charge, and their own scattering is left out, as is any heat that carriers conduct. For a shallow dopant, the free carriers can scatter more than the dopant does.", "Spin–orbit coupling is left out.", "In r²SCAN, the added resistivity at 1e20 per cm³ changes by under 0.1% without the finest mesh of wavevectors, by relaxation times, and by 13% if the second neighbours' own force constants come from the strain alone.", "The pure crystal's own force constants and scattering rates were calculated once beforehand, in 77 core-hours, which the runs below leave out.", "VASP prints its BRMIX warning once in a charged cell's first, rough run, since that starts from neutral atoms' density. That one is harmless."]}, "run_times": ["r²SCAN relaxation in VASP (64 atoms): 115 s on 32 vCPUs (AMD EPYC).", "r²SCAN relaxation in VASP, 2 runs (64 to 216 atoms): 41 to 517 s each on 16 vCPUs (AMD EPYC, Intel Xeon).", "r²SCAN force constants in VASP, 3 runs (64 to 216 atoms): 387 to 1,007 s each on 16 vCPUs (AMD EPYC, Intel Xeon).", "the change in the force constants, and the supercell's stability, 4 runs: 2 s each on 4 vCPUs (AMD EPYC).", "the T-matrix, and the Boltzmann equation in phono3py, 3 runs: 306 to 315 s each on 16 vCPUs (AMD EPYC, Intel Xeon).", "the scattering's phase shifts, for any resonances, 3 runs: 68 to 79 s each on 16 vCPUs (AMD EPYC, Intel Xeon).", "HSE06 relaxation in VASP (64 atoms): 99 s on 16 vCPUs (Intel Xeon).", "HSE06 force constants in VASP (64 atoms): 395 s on 16 vCPUs (Intel Xeon).", "PBEsol relaxation in VASP (64 atoms): 26 s on 16 vCPUs (AMD EPYC).", "PBEsol force constants in VASP (64 atoms): 75 s on 16 vCPUs (AMD EPYC)."]}